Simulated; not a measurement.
{"formula": "Zr4Ni2S", "space_group": "C2/m", "property": "electric field gradients and quadrupole couplings", "method": {"name": "r²SCAN", "program": "our DFT code", "known_error": "In our tests on 74 crystals, 83 quadrupole couplings of various elements lay typically 10% from the measured ones, and within 25% four times in five, though small ones can be far off."}, "notes": ["The gradients are for atoms at rest. Vzz is the tensor's principal value of largest size. A coupling is the size of eQVzz/h, for the isotope's tabulated quadrupole moment Q (Stone, IAEA, INDC(NDS)-0833, 2021). A site's number counts its element's sites in the structure's order.", "The gradient at Ni is less sure than the known error says. In our repeats of gradients over 0.3 × 10²¹ V/m² that passed our other checks, our DFT code's and VASP's sizes differed by over a quarter at 17 of 48 sites of Ni and 12 of 44 of Ir, against 4% of all others."], "caution": "Some of these results are doubtful; see the notes after them.", "values": {"sites": {"Zr1": {"Vzz_1e21_V_per_m2": -3.05, "asymmetry": 0.08, "isotope": "91Zr", "quadrupole_coupling_size_MHz": 13.0, "highest_NQR_line_MHz": 3.89}, "Zr2": {"Vzz_1e21_V_per_m2": 2.39, "asymmetry": 0.25, "isotope": "91Zr", "quadrupole_coupling_size_MHz": 10.2, "highest_NQR_line_MHz": 3.02}, "Ni": {"Vzz_1e21_V_per_m2": 6.64, "asymmetry": 0.8, "isotope": "61Ni", "quadrupole_coupling_size_MHz": 26.0, "highest_NQR_line_MHz": 14.3}, "S": {"Vzz_1e21_V_per_m2": -1.13, "asymmetry": 0.91, "Vzz_axis": "at 44° to its shortest bond (to Zr)", "isotope": "33S", "quadrupole_coupling_size_MHz": 1.89, "highest_NQR_line_MHz": 1.07}}}, "structure": {"cell": {"a": 11.465, "b": 3.48, "c": 7.89, "beta": 125.41}, "sites": [["Zr", "4i", 0.0885, 0, 0.3828], ["Zr", "4i", 0.3129, 0, 0.9017], ["Ni", "4i", 0.3833, 0, 0.3313], ["S", "2a", 0, 0, 0]], "relaxed_in": "r²SCAN", "starting_structure": "a calculated one from the Alexandria database"}, "ground_state": {"method": "r²SCAN", "program": "our DFT code", "energy_above_hull_meV_per_atom": 45, "magnetic_order": "none"}, "notes_on_the_results": {"notes": ["By Löwdin's projections, S's p orbital along the axis of Vzz holds 1.51 electrons, and the two across it 1.51 each on average. These counts move charge from anions to cations, so they compare only between sites with like neighbours, and to about 0.03 electron. In our tests an imbalance of under 0.2 electron followed the gradient poorly.", "At Zr1, Zr2 and Ni, a coarser mesh of k-points may change the gradient by up to a quarter, or by 0.04 × 10²¹ V/m² where it is small.", "Where the asymmetry is near 1, Vzz's sign and axis say little."]}, "run_times": {"this_property": ["Our DFT code, r²SCAN single point with electric field gradients, 2 runs (7 atoms): 19 s (1,440 k-points) and 31 s (3,267 k-points) on 16 vCPUs (AMD EPYC).", "Our DFT code, r²SCAN single point (7 atoms, 756 k-points): 13 s on 16 vCPUs (AMD EPYC).", "Together these used 17 vCPU-minutes."]}}